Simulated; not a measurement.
{"property": "adsorption energy", "adsorbate": "Hhfac", "adsorbate_name": "hexafluoroacetylacetone (enol)", "adsorbate_formula": "C5H2F6O2", "surface": "bare amorphous InGaZnO₄", "definition": "The energy of the slab with one adsorbate, less those of the relaxed clean slab and the free adsorbate, so that a negative one means binding. It has no zero-point, thermal or spin–orbit term.", "method": "Plane-wave PAW DFT, with a dipole correction and Gaussian smearing of 0.01 eV, extrapolated to none. r²SCAN+rVV10 relaxed the slabs at a cutoff of 570 eV with the Γ point. rev-vdW-DF2, RPBE-D3, HSE06-D3 and ωB97M-V are self-consistent single points on those structures, at 510 eV (570 for ωB97M-V). D3 is the dftd3 library's, with zero damping for RPBE and Becke–Johnson damping for HSE06. The free adsorbate is in a box, at Γ, relaxed from a conformer that the learned potential OrbMol chose. The DFT code's cutoffs are the middle of a smooth edge, and its single points have its search for lower electronic states. The slab's runs have no spin, and that with the adsorbate was tested for a magnetic state.", "slab": "The slab was cut from a glass that the learned potential PET-MAD-S 1.6 quenched from the melt, and that r²SCAN+rVV10 relaxed to zero stress. Its lower part is held, and carries three split water molecules. That potential placed the water, and annealed the slab, and r²SCAN+rVV10 then chose among several forms. Its cell has 51 O, 12 Zn, 12 In, 12 Ga and 6 H, and one adsorbate on one side, which is 0.86 per nm².", "search": "The learned potential PET-MAD with D3 and another learned potential proposed poses from 240 starts and 48 further moves. DFT took a few steps in 13 trials, and went on to relax 5. The search was for the whole molecule, and didn't look for its reactions, whose products may lie much lower. Starts were put in contact, so a barrier may lie between the gas and a structure here.", "known_errors": "Against 25 measured energies of small molecules on bare MgO, TiO₂ and ZnO, r²SCAN+rVV10 passed our check. It missed them by 0.12 eV on average (20% of their mean), always binding too strongly, and changes between like cases by 0.08 eV (23%). The other methods' errors in the energies were 9% in rev-vdW-DF2, 17% in RPBE-D3, 24% in HSE06-D3 and 19% in ωB97M-V. None of those adsorbates had F, so this case counts as unchecked. In 76 adsorptions of molecules on silicon and, less often, its oxide and nitride, mostly weak ones, the mean differences from our values corrected to CCSD(T) were 8% (0.05 eV) for r²SCAN+rVV10, 10% for rev-vdW-DF2, 12% for ωB97M-V, 15% for RPBE-D3 and 17% for HSE06-D3. In 70 random cases, two searches that were at least as thorough as this one differed by over 0.05 eV in five (by up to 1.2 eV, or about 50%), and in a sixth only one of them found a minimum with the molecule whole. So a lower structure is missed in a few per cent or more. In 25 cases, 1.3 to 2 times the area moved the energy by 0.02 eV on average (1%), and 0.19 at most. In 27 cases on nine crystalline faces, a slab half as thick again moved it by 0.01 eV on average (1%) and 0.08 at most, but on rutile TiO₂(110) the thickness moved it by up to 0.3 eV (12%). ", "notes": ["This is one patch of 1.2 nm² of one glass, whose sites differ from each other and from other patches'."], "adsorption_energy_eV": {"r²SCAN+rVV10": -2.25, "rev-vdW-DF2": -1.68, "RPBE-D3": -1.32, "HSE06-D3": -2.2, "ωB97M-V": -2.32}, "agreement": "The 5 functionals agree on the sign. They span 1.00 eV, or 44% of r²SCAN+rVV10's value.", "lower_product_from_another_start": {"about": "So in r²SCAN+rVV10 the whole adsorbate is at best metastable. The barrier to this wasn't calculated and may be high, and other products may lie lower.", "binding": "It is split into C5HF6O2 (bonded to the surface's In and Zn) and H (bonded to the surface's O). Within the adsorbate 1 O–H bond opened.", "energy_from_the_same_zero_eV": {"r²SCAN+rVV10": -2.62, "rev-vdW-DF2": -2.02, "RPBE-D3": -1.85, "HSE06-D3": -2.34, "ωB97M-V": -2.68}}, "in_r²SCAN+rVV10": {"geometry": {"about": "A bond here is a distance within 0.4 Å of the sum of two covalent radii, or 0.3 Å with H.", "binding": "1 of its C is bonded to 1 O of the surface; 1 of its O is bonded to 1 Ga of the surface; 1 of its O is bonded to 1 Zn of the surface. Within the slab 1 Ga–O bond opened.", "bonds_to_the_surface": {"adsorbate C (which had bonds to 2 C and 1 O) to surface O (which had bonds to 2 Ga)": {"ang": [1.35], "bond_index_ICOBI": [1.07]}, "adsorbate O (which had bonds to 1 C and 1 H) to surface Ga (which had bonds to 4 O)": {"ang": [1.91], "bond_index_ICOBI": [0.52]}, "adsorbate O (which had bonds to 1 C) to surface Zn (which had bonds to 3 O)": {"ang": [1.99], "bond_index_ICOBI": [0.2]}}, "height_of_its_lowest_O_over_the_outermost_O_ang": -0.12, "its_most_changed_bonds_free_and_adsorbed_ang": {"C–O": [[1.307, 1.495], [1.233, 1.33]], "C–C": [[1.363, 1.502], [1.428, 1.342], [1.541, 1.507], [1.518, 1.545]], "C–F": [[1.324, 1.391], [1.345, 1.326], [1.345, 1.327], [1.338, 1.335]]}, "largest_move_in_the_slab_but_for_H_ang": {"O": 1.03}, "shortest_distance_to_its_periodic_images_ang": 4.73}, "parts_of_the_energy_eV": {"straining_the_slab": 3.21, "straining_the_adsorbate": 2.83, "between_its_periodic_images_without_the_slab": -0.01, "joining_the_two_in_those_shapes": -8.28}, "rVV10's_term_within_the_whole_eV": -0.48, "bader_charges_e": {"net_on_the_adsorbate's_atoms": -0.17, "at_its_closest_bonds_before_and_after": {"adsorbate C (which had bonds to 2 C and 1 O)": [0.7, 1.07], "surface O (which had bonds to 2 Ga)": [-1.22, -1.21], "adsorbate O (which had bonds to 1 C and 1 H)": [-1.16, -1.14], "surface Ga (which had bonds to 4 O)": [1.89, 1.93]}}, "dipole_of_the_free_adsorbate_debye": 0.79, "shift_of_the_vacuum_level_on_adsorption_eV": 0.04, "other_relaxed_structures": [{"binding": "1 of its O is bonded to 1 Ga of the surface; 1 of its C is bonded to 1 O of the surface. Within the slab 1 Ga–O bond opened.", "closest_bonds": ["adsorbate O (which had bonds to 1 C) to surface Ga (which had bonds to 4 O), 1.82 Å", "adsorbate C (which had bonds to 2 C and 1 O) to surface O (which had bonds to 2 Ga), 1.39 Å"], "energy_from_the_same_zero_eV": -1.76}], "structure": {"about": "In Å, from the slab's nearest atom, with z along the outward normal.", "cell_ang": [[10.829, 0.0, 0.0], [0.318, 10.751, 0.0], [0.0, 0.0, 32.0]], "adsorbate": ["O 1.60 3.52 0.26", "C 2.02 2.53 1.04", "C 1.30 1.45 1.37", "C -0.03 1.13 0.74", "O -0.46 2.31 -0.08", "C -1.17 0.99 1.78", "F -1.30 2.12 2.49", "F -0.89 -0.01 2.63", "F -2.33 0.73 1.18", "C 3.43 2.72 1.55", "F 3.85 1.73 2.33", "F 4.29 2.76 0.46", "F 3.59 3.87 2.19", "H 1.70 0.70 2.04", "H 0.30 3.05 0.09"], "nearest_atoms_of_the_slab": ["O 0.00 0.00 0.00", "Ga -0.36 2.23 -1.98", "Zn 2.15 4.01 -1.59", "Zn 4.36 1.21 -1.45", "O 0.33 3.85 -2.34", "Ga 1.34 -0.24 -1.23", "O 6.08 1.84 -1.67", "O 3.41 2.70 -2.46", "O 0.88 0.95 -2.52", "Zn 5.45 3.51 -2.32", "O 3.18 -0.08 -0.87", "O 2.52 5.82 -1.96", "O -1.54 1.55 -3.18"]}}, "orbital_levels_from_the_vacuum_eV": {"about": "A thin slab's edges differ from a thick crystal's, and may be those of either face. An empty level within 1.2 eV of the vacuum is left out.", "r²SCAN+rVV10": {"clean_slab_over_the_whole_zone": {"highest_filled": -7.22, "lowest_empty": -5.28}, "free_adsorbate": {"highest_filled": -7.6, "lowest_empty": -3.84}, "with_the_adsorbate_on_the_mesh": {"highest_filled": -7.2, "lowest_empty": -5.27, "shares_of_those_on_the_adsorbate": [0.21, 0.01]}}, "HSE06": {"clean_slab_over_the_whole_zone": {"highest_filled": -8.01, "lowest_empty": -4.99}, "free_adsorbate": {"highest_filled": -8.16, "lowest_empty": -3.49}, "with_the_adsorbate_on_the_mesh": {"highest_filled": -7.86, "lowest_empty": -5.0, "shares_of_those_on_the_adsorbate": [0.85, 0.01]}}}, "runs_below": "They are those on the slab with its adsorbate, and any that ran out of memory. The references' had like inputs, and are left out with their warnings. The first steps were stopped after six on purpose, which the DFT code can call a failure.", "run_times": ["relaxations with a learned potential, and not DFT (108 atoms): 52 s on one shared H100.", "search for poses with the learned potential PET-MAD-S 1.6.0 and D3 (108 atoms): 1,289 s on 16 vCPUs (Intel Xeon).", "r²SCAN+rVV10 first steps from several poses in the DFT code, 4 runs (108 atoms): 169 to 993 s each on 8 vCPUs (AMD EPYC, Intel Xeon).", "r²SCAN+rVV10 relaxation, 5 runs (108 atoms): 63 to 227 s each on 8 vCPUs (AMD EPYC, Intel Xeon).", "r²SCAN+rVV10 single point, 3 runs (108 atoms): 126 to 334 s each on 8 vCPUs (AMD EPYC, Intel Xeon).", "rev-vdW-DF2 and RPBE single points, 2 runs (108 atoms): 62 to 68 s each on 8 vCPUs (Intel Xeon).", "HSE06 single point, 2 runs (108 atoms): 466 to 989 s each on 8 vCPUs (Intel Xeon).", "run in the DFT code that needed more memory, 2 runs: 362 to 471 s each on 8 vCPUs (AMD EPYC).", "ωB97M-V single point, 2 runs (108 atoms): 946 to 983 s each on 16 vCPUs (Intel Xeon)."]}